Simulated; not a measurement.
{"formula": "Sc3ZrCo8", "space_group": "R3m", "property": "Bader charges", "method": {"name": "r²SCAN, with Bader's analysis of the density", "program": "our DFT code", "known_error": "In our tests on over 100 crystals, our DFT code's and VASP's mean charges of an element differed by 0.01 e in the median, and by about 0.3 e at most, in perchlorates, where our DFT code's match a calculation with all the electrons."}, "notes": ["A Bader charge is not an oxidation state: in a salt it's usually smaller, and in an alloy it also counts how the atoms share the space.", "Our own script averages the atoms' charges, and gives any maximum of the density on a bond between two like atoms of a non-metal or metalloid to those atoms.", "Electrons between the atoms, as in an electride, count as an atom's unless the density has a maximum there.", "The remaining notes are on the crystal's structure and ground state.", "r²SCAN puts the magnetic metals Cr, Fe and Co too low in energy beside many of their compounds, so one that has been made can seem unstable, most of all where that element is among its competing phases.", "r²SCAN can give a metal moments that are too large, or that the real one lacks, and can choose the wrong order."], "structure": {"cell": {"a": 4.88, "c": 23.907}, "sites": [["Sc", "3a", 0, 0, 0], ["Sc", "3a", 0, 0, 0.1242], ["Sc", "3a", 0, 0, 0.4977], ["Zr", "3a", 0, 0, 0.6233], ["Co", "3a", 0, 0, 0.3115], ["Co", "3a", 0, 0, 0.8112], ["Co", "9b", 0.1665, 0.8335, 0.8948], ["Co", "9b", 0.1667, 0.8333, 0.3945]], "relaxed_in": "r²SCAN", "starting_structure": "a calculated one from the Alexandria database"}, "values": {"mean_charges_e": {"Sc": 1.47, "Zr": 1.4, "Co": -0.73}, "mean_basin_volumes_Å3": {"Sc": 10.6, "Zr": 14.1, "Co": 14.8}}, "ground_state": {"method": "r²SCAN", "program": "our DFT code", "energy_above_hull_meV_per_atom": 7, "magnetic_order": "ferromagnetic"}, "run_times": {"this_property": ["Our DFT code, r²SCAN single point with Bader charges (12 atoms, 784 k-points, spin-polarised): 77 s on 16 vCPUs (AMD EPYC)."]}}